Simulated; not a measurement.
{"material": "amorphous Si₆₈Mg₂₆B₆ oxynitride with 45% N", "nominal_atomic_percent": {"B": 2.5, "Mg": 10.85, "N": 26.22, "O": 32.04, "Si": 28.38}, "how_its_cells_were_made": "The learned potential PET-MAD-S 1.6 cooled 6 melts of about 101 atoms (starting temperature 3900 to 4300 K) at 110 to 120 K/ps, with its pressure corrected to DFT's, to 45% of their starting temperature, and then to 300 K in a few ps. VASP, in r²SCAN+rVV10 without spin, then relaxed each glass's atoms and volume at 0 K. Springs kept the hot anions from pairing. So fast a quench leaves more disorder than a real glass has, and the composition may really crystallise or unmix.", "caution": "Some of these results are doubtful; see the notes after them.", "cell": "Number 4 of 6. One cell's values scatter about the glass's.", "atoms_in_the_cell": {"B": 2, "Mg": 11, "N": 26, "O": 33, "Si": 29}, "structure": {"method": "A learned potential's quench, last relaxed in r²SCAN+rVV10 by our DFT code.", "cubic_cell_side_angstrom": 10.728, "positions_angstrom": {"B": [[8.27, 1.4, 8.22], [6.19, 10.48, 2.35]], "Mg": [[7.11, 7.94, 6.71], [5.0, 7.65, 2.11], [10.07, 5.18, 8.5], [8.58, 3.57, 3.19], [2.08, 8.54, 1.94], [4.02, 0.82, 3.25], [1.12, 3.24, 5.8], [4.5, 9.17, 6.08], [4.61, 0.68, 0.33], [3.11, 3.46, 2.22], [2.62, 6.06, 9.82]], "N": [[8.15, 7.35, 3.49], [8.29, 6.21, 6.19], [7.85, 2.91, 1.22], [4.1, 6.29, 3.36], [9.87, 5.22, 3.92], [10.13, 7.91, 5.08], [1.1, 1.31, 5.08], [5.52, 9.96, 9.97], [6.31, 9.21, 2.68], [6.96, 1.2, 8.15], [4.24, 7.35, 9.41], [3.92, 2.77, 4.1], [8.22, 9.57, 8.93], [10.23, 6.65, 1.55], [2.23, 4.93, 5.17], [5.58, 2.31, 5.9], [7.21, 7.07, 9.66], [5.83, 5.08, 10.07], [5.81, 7.87, 5.01], [5.74, 0.98, 2.13], [1.73, 5.01, 2.4], [2.24, 10.3, 3.12], [5.78, 4.98, 5.24], [9.58, 1.2, 8.28], [3.69, 0.26, 5.38], [5.01, 3.18, 8.45]], "O": [[6.52, 3.24, 3.29], [8.4, 8.48, 0.89], [0.27, 3.48, 7.79], [3.27, 3.84, 9.89], [2.94, 2.67, 6.89], [4.89, 3.67, 1.33], [8.7, 4.72, 10.07], [10.09, 4.01, 1.66], [2.95, 9.89, 9.49], [9.39, 2.33, 4.37], [3.9, 8.81, 1.0], [9.79, 9.94, 6.66], [9.81, 7.49, 9.7], [5.75, 2.17, 10.61], [1.19, 10.46, 0.62], [6.04, 6.22, 7.52], [5.98, 9.41, 7.37], [7.83, 9.37, 5.17], [3.83, 6.92, 6.08], [10.24, 2.7, 10.25], [7.54, 6.0, 1.38], [1.42, 1.32, 9.13], [2.95, 1.52, 1.46], [1.34, 6.95, 6.69], [7.35, 3.8, 7.24], [1.63, 7.61, 0.23], [0.69, 5.59, 9.82], [2.88, 5.13, 7.85], [1.7, 9.3, 5.65], [9.92, 10.44, 4.0], [0.37, 1.47, 2.45], [1.73, 7.33, 3.91], [0.29, 9.74, 8.99]], "Si": [[5.66, 6.52, 9.1], [0.05, 5.24, 2.49], [3.9, 1.93, 5.65], [9.68, 10.18, 8.22], [6.25, 2.62, 1.62], [4.91, 6.45, 4.84], [4.19, 8.89, 10.1], [9.15, 6.5, 4.71], [9.46, 9.45, 5.16], [10.51, 1.28, 4.01], [8.63, 7.17, 1.88], [1.05, 7.85, 5.33], [0.11, 2.26, 8.84], [1.49, 10.51, 9.74], [0.23, 6.86, 0.0], [8.37, 8.24, 10.0], [6.95, 5.23, 6.5], [2.48, 5.79, 3.7], [5.47, 3.42, 4.53], [2.58, 5.91, 6.43], [2.07, 10.68, 4.83], [6.53, 10.2, 8.67], [4.98, 3.59, 10.24], [1.64, 0.63, 1.93], [3.44, 3.6, 8.18], [6.19, 2.62, 7.42], [9.16, 3.47, 0.45], [7.01, 8.48, 4.02], [7.36, 5.58, 10.56]]}}, "density": {"method": "The volume that VASP's r²SCAN+rVV10 gave after the learned potential's quench.", "known_error": "It was 4% from the measured density (root mean square) in 45 oxide glasses and dense films.", "g_per_cm3": 2.68}, "thermal_conductivity": {"method": "Calculated by the harmonic theory of Allen and Feldman, in r²SCAN+rVV10 without spin, by our plane-wave PAW DFT code. That relaxed the cell's atoms again at its volume, to 0.003 eV/Å, and found its force constants by perturbation theory, at 500 eV and Γ. They were interpolated to 4×4×4 wavevectors, with the long-ranged forces of the Born charges. A mode's diffusivity sums its couplings to the others by the heat flux, and we gave that sum's delta function a Gaussian's standard deviation of 1.5 meV, which is four spacings of the lower half of the modes. The modes have Bose–Einstein statistics, and the structure is frozen at every temperature. Anharmonicity, the long free paths of sound waves, any electrons' heat and a film's interfaces are left out.", "known_error": "It usually reads low, and it failed its check on films. For about 55 bulk oxide glasses at room temperature, it gave a median 0.8 of the measured value, and 0.65 to 1.1 for eight in ten. About a quarter of those were measured as diffusivities, which we multiplied by our own heat capacities. For 19 oxide and nitride films the median was 0.8 too, but that range was 0.5 to 1.6, and it predicted the changes between one laboratory's films no better than assuming none. In–Zn and In–Ga–Zn oxides read 0.45 to 0.75, and no oxide of Hf or Zr could be checked. Other temperatures are nearly unchecked, and the cold values can be much lower still, as Si₃N₄'s was at 100 K.", "at_300_k_w_per_m_k": 1.09, "along_x_y_and_z_at_300_k_w_per_m_k": [1.14, 1.07, 1.05], "by_temperature_w_per_m_k": {"100 K": 0.481, "150 K": 0.714, "200 K": 0.881, "250 K": 1.0, "300 K": 1.09, "400 K": 1.2, "500 K": 1.27, "600 K": 1.31}}, "dielectric_response": {"method": "Perturbation theory in r²SCAN+rVV10 by our DFT code, on a shifted 2×2×2 mesh, with the ions' part from the harmonic modes at Γ. One soft mode can dominate that part in a cell.", "known_error": "These weren't themselves checked against measurements. In 356 oxide cells both constants were a median 2% above those of a method in VASP, whose static constant erred by about 25% against measured oxides. That one was 1.6 to 1.8 times too high for five of nine films with much La or Zr, and only 0.4 to 0.6 of the four highest measured constants, those of Nb₂O₅, SrTa₂O₆, LaLuO₃ and a bismuth borate.", "electronic_dielectric_constant": 3.04, "static_dielectric_constant": 7.58, "mean_born_charges_e": {"B": 1.68, "Mg": 2.09, "N": -2.16, "O": -1.85, "Si": 3.13}}, "notes_on_the_results": {"caution": ["In this cell, as last relaxed in r²SCAN+rVV10 by our DFT code, boron has only two neighbours within 2 Å at 2 of 2 sites. The learned potential's fast quench often leaves such atoms, which a real glass needn't have. In r²SCAN+rVV10, cells with them typically have a harmonic mode at 1,800 to 2,100 cm⁻¹, which cells without them lack."]}, "run_times": ["r²SCAN+rVV10 relaxation, perturbation theory with a field and Allen–Feldman sums in our DFT code (101 atoms): 388 s on 16 vCPUs (AMD EPYC)."]}